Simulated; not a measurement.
{"formula": "Hg2SO4", "space_group": "P2/c", "property": "relaxed structure and formation energy", "method": {"name": "r²SCAN+rVV10", "program": "dft", "known_error": "On crystals of molecules or chains in our tests, it missed measured formation enthalpies by 0.07 eV per atom and volumes by 3% on average. Its competing phases and elements may have used one too. Put on one zero, their energies agreed within 0.13 meV per atom in nine of ten, but about one magnetic run in fifty ended in another state."}, "notes": ["A learned potential took the relaxation's first steps, and DFT finished it. No distortion of lower symmetry was looked for, except any that an order of spins or orbitals brings, so the crystal may be unstable against one.", "The values with spin–orbit coupling rest on a further run, with no atom moved. All the others leave it out.", "The hull is built from a list of measured and predicted phases of these elements, in the same method. Most of those were relaxed by a learned potential and then loosely by DFT, which in a few left the potential's cell as it was.", "A label such as O1 counts that element's sites, in the structure's order.", "Our list of phases has no other structure of this formula, so none was compared.", "The gap in r²SCAN+rVV10 is typically 20 to 30% too narrow, by our tests."], "values": {"formation_energy_eV_per_atom": -1.079, "energy_above_hull_meV_per_atom": 0, "cohesive_energy_eV_per_atom": 3.36, "band_gap_eV": 2.37, "gap_is_direct": false, "least_direct_gap_eV": 3.15, "density_g_per_cm3": 7.2, "volume_Å3_per_atom": 16.38, "magnetic_order": "none", "formation_energy_with_spin_orbit_eV_per_atom": -1.07, "band_gap_with_spin_orbit_eV": 2.4, "least_direct_gap_with_spin_orbit_eV": 3.14, "dimensions_of_bonding": 1, "is_polar": false, "nearest_neighbours_Å": {"S–O": 1.46, "Hg–O": 2.2}, "neighbours": {"Hg": "4 O (1 at 2.20 and 3 at 2.56 to 2.85 Å) and 1 Hg at 2.53 Å [HgO₄, all to one side, with angles of 68 to 148°; 1 more O at 3.21 Å]", "S": "4 O (2 at 1.46 and 2 at 1.51 Å)", "O1": "1 S at 1.51 Å and 2 Hg at 2.20 and 2.56 Å", "O2": "1 S at 1.46 Å and 2 Hg at 2.70 and 2.85 Å"}, "lowest_mixture_of_other_formulas": [{"formula": "HgSO4", "space_group": "Pmn2_1", "share_of_atoms": 0.857, "formation_energy_eV_per_atom": -1.189, "structure_is_from": "the Materials Project"}, {"formula": "Hg", "share_of_atoms": 0.143}], "energy_above_that_mixture_meV_per_atom": -59}, "measured": ["Measured at 295 K: a = 6.277 Å, b = 4.429 Å, c = 8.360 Å and β = 91.70° (Weil, Acta Crystallographica E, 2014; COD 2239823). The relaxed volume is 1.3% smaller. In the measured cell, the relaxed fractional coordinates put every atom within 0.07 Å of its measured place.", "The measured enthalpy of formation is −1.1 eV per atom, at 298 K, taken here to be of the form with space group P2/c (quoted by the Engineering ToolBox). Measured enthalpies take mercury as liquid, and the calculation as solid.", "The measured heat capacity is 18.86 J/(K·mol of atoms), at 298 K (quoted by the CRC Handbook of Chemistry and Physics, 2000).", "The measured standard entropy is 28.67 J/(K·mol of atoms), at 298 K (quoted by the CRC Handbook of Chemistry and Physics, 2000).", "A measured enthalpy of formation is usually for about 298 K, and from the elements in their standard states. It includes zero-point motion and the heat that the compound and its elements take up from 0 K, which a calculated formation energy leaves out.", "Measured: formation enthalpy -741.99 kJ/mol (298 K).", "Measured: formation enthalpy -1.084 eV/atom (calorimetry).", "Measured: formation enthalpy -743.09 kJ/mol, or -1.1002 eV/atom (298 K).", "Measured: volume 16.61 Å³/atom (diffraction).", "Measured: volume 16.59 Å³/atom (295 K, diffraction)."], "structure": {"cell": {"a": 6.309, "b": 4.366, "c": 8.332, "beta": 92.38}, "sites": [["Hg", "4g", 0.3089, 0.061, 0.0267], ["S", "2e", 0, 0.4402, 0.25], ["O", "4g", 0.0025, 0.2343, 0.1043], ["O", "4g", 0.1961, 0.3811, 0.7595]], "relaxed_in": "r²SCAN+rVV10", "before_relaxation": {"source": "a measured one from the Crystallography Open Database", "space_group": "P2/c", "cell": {"a": 6.277, "b": 4.429, "c": 8.36, "beta": 91.7}, "sites": [["Hg", "4g", 0.3068, 0.0529, 0.0203], ["S", "2e", 0, 0.4326, 0.25], ["O", "4g", 0.0038, 0.228, 0.1058], ["O", "4g", 0.1943, 0.3901, 0.7586]]}}, "notes_on_the_results": {"notes": ["Through its 4 O, Hg shares an edge with 1 Hg, and corners with 2 Hg (Hg–O–Hg 98°) and 4 S. Through its 4 O, S shares corners with 8 Hg.", "The strongest bonds, judged by their lengths, form chains, and the shortest contact between those is Hg–O at 2.56 Å.", "The formation energy is relative to solid Hg, orthorhombic S₈ and O₂ molecules.", "The relaxed crystal is itself among the listed phases, one from the Materials Project, and the Materials Project or the COD lists a sample in its space group.", "No moments survive from a start with parallel spins.", "The band gap is indirect, from the zone-boundary point k = (0.5, 0.5, 0) to the zone-boundary point k = (0.5, 0, 0). The least direct gap lies at a point near k = (0.5, 0.08, −0.02). Here k is in the reciprocal axes of the conventional cell."]}, "run_times": {"relaxation_and_ground_state": ["r²SCAN+rVV10 single point, 2 runs (14 atoms): 8 s (32 k-points) and 16 s (48 k-points, spin-polarised) on 4 vCPUs (AMD EPYC).", "r²SCAN+rVV10 relaxation, 2 runs (14 atoms): 9 s (180 k-points, 2 steps) and 10 s (48 k-points, 10 steps) on 16 vCPUs (AMD EPYC).", "r²SCAN+rVV10 single point with band energies (14 atoms, 48 k-points, bands at 96 k-points): 9 s on 16 vCPUs (AMD EPYC).", "r²SCAN+rVV10 single point with band energies, 2 runs (14 atoms, 48 k-points): 12 s (bands at 24 k-points) and 13 s (bands at 26 k-points) on 4 vCPUs (AMD EPYC).", "r²SCAN+rVV10+SOC single point with band energies (14 atoms, 32 k-points, bands at 15 k-points): 13 s on 16 vCPUs (AMD EPYC).", "Together these used 14 vCPU-minutes."]}}